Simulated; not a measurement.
{"material": "amorphous Si₄₈B₃₀Al₂₂ oxynitride with 35% N", "family": "silicate glasses and oxynitrides", "design": {"base": "Si", "second": "Al", "second_percent": 22, "third": "B", "third_percent": 30, "fourth": null, "fourth_percent": 0, "nitrogen": 35}, "nominal_atomic_percent": {"Al": 8.87, "B": 12.09, "N": 20.89, "O": 38.8, "Si": 19.35}, "method": "One cell of this glass, which learned potentials quenched from the melt and DFT then relaxed. One cell's values scatter about the glass's. Springs kept the hot anions from pairing. So fast a quench leaves more disorder than a real glass has, and the composition may really crystallise or unmix. VASP then calculated the cells in r²SCAN+rVV10 at one k-point, without spin. A cell counts as relaxed if no force is over 0.15 eV/Å. A learned potential proposes how the ions follow a strain or a field, and directions in which it slides are pinned. That can leave one cell's modulus a fifth too high. The moduli are Voigt's averages, an upper bound. Neighbours are counted within 1.32 times the cation's usual distance to its three nearest anions, and their means are over the cations. The mean bond length averages each kind of bond's median. The formation energy is from the elements' crystals and molecules, whose runs had their own cutoff and k-meshes, with no correction. The electrons' responses are plain r²SCAN's. The spectrum is of independent electrons on a finer mesh, with the empty bands raised by HSE06's shift. Tauc's line is fitted where α is 30,000 to 200,000 per cm, and no gap is given where it ends well below the cells' lowest transitions. The index is at 633 nm, from ε∞ in a finite field, with that spectrum's dispersion.", "check_against_measurements": {"summary": "Against measurements on dense films and bulk glasses of oxides and oxynitrides, this method's mean error, and its root-mean-square error in a change, were: density 1% low and 5% (45 cases); Young's modulus 18% low and 21% (29 cases); index 1% high and 3% (34 cases); dielectric constant κ 3% low and 37% (76 cases); Tauc gap 13% low and 23% (31 cases, and 1 with no value). Over amorphous materials of all sorts, they were 1% high and 2% for 50 bond lengths, and 1% high and 13% for 53 coordination numbers. No formation energy or thermal conductivity was compared.", "properties": {"density": {"bar": "met", "least_change_taken_as_resolved": "12%"}, "Young's modulus": {"bar": "missed, with an error in a change of 21% (23% among films), against a bar of 11% and 64% for predicting no change", "least_change_taken_as_resolved": "26%"}, "refractive index": {"bar": "missed, with an error in a change of 4.1% among films, against a bar of 3.5% and 19% for predicting no change", "least_change_taken_as_resolved": "7%"}, "dielectric constant κ": {"bar": "missed, with an error in a change of 37% (45% among films), against a bar of 15% and 90% for predicting no change", "least_change_taken_as_resolved": "57%"}, "Tauc gap": {"bar": "missed, with an error in a change of 23%, against a bar of 9% and 39% for predicting no change", "least_change_taken_as_resolved": "26%"}, "mean bond length": {"bar": "missed, with an error in a change of 2.7% among films, against a bar of 2% and 22% for predicting no change", "least_change_taken_as_resolved": "4%"}, "mean coordination number": {"bar": "missed, with an error in a change of 13% (15% among films), against a bar of 10% and 69% for predicting no change", "least_change_taken_as_resolved": "17%"}}}, "atoms_in_the_cell": {"Al": 9, "B": 12, "N": 21, "O": 38, "Si": 19}, "density_g_per_cm3": 2.709, "youngs_modulus_gpa": 143.454, "mean_coordination": 3.85, "mean_bond_length_angstrom": 1.665, "formation_energy_ev_per_atom": -2.195, "bulk_modulus_gpa": 97.564, "shear_modulus_gpa": 57.156, "failures": [], "structure_from_the_learned_potential": {"cubic_cell_side_angstrom": 10.363, "positions_angstrom": {"Al": [[0.085, 4.564, 0.207], [4.578, 4.706, 8.874], [3.512, 2.412, 7.099], [4.771, 6.787, 5.066], [2.071, 7.011, 4.456], [5.413, 9.702, 6.93], [0.905, 9.893, 2.556], [4.351, 7.305, 2.253], [4.126, 2.047, 10.197]], "B": [[6.078, 3.874, 0.45], [9.093, 5.725, 2.576], [10.048, 10.004, 9.599], [7.417, 6.002, 5.975], [8.952, 1.153, 2.161], [0.664, 2.72, 6.456], [6.38, 10.134, 3.878], [2.47, 1.604, 2.19], [8.564, 3.688, 6.407], [8.096, 8.556, 10.205], [0.651, 6.858, 2.369], [4.503, 0.527, 5.193]], "N": [[7.798, 7.172, 0.039], [5.962, 3.03, 1.611], [8.5, 5.264, 6.628], [5.675, 10.097, 5.095], [3.085, 1.711, 8.761], [7.625, 7.413, 5.483], [7.62, 3.284, 5.211], [8.199, 2.972, 7.753], [9.116, 0.608, 8.977], [5.354, 6.361, 8.871], [10.014, 6.16, 1.443], [5.182, 0.624, 0.466], [9.909, 3.242, 5.709], [10.05, 5.8, 9.23], [4.699, 9.113, 8.664], [2.029, 2.464, 5.925], [6.077, 5.493, 5.617], [5.804, 3.337, 9.437], [0.527, 2.286, 7.847], [9.534, 8.716, 10.071], [7.105, 9.503, 9.939]], "O": [[6.074, 0.79, 3.021], [2.246, 0.361, 1.795], [5.493, 3.06, 6.826], [0.909, 8.187, 2.369], [2.927, 6.855, 8.018], [1.499, 10.251, 7.087], [0.996, 0.04, 9.584], [4.205, 0.756, 6.53], [3.381, 4.341, 7.567], [7.32, 9.196, 3.445], [3.609, 0.948, 4.257], [1.312, 8.115, 5.512], [7.411, 9.329, 7.308], [9.499, 7.592, 7.393], [3.109, 5.96, 5.528], [3.708, 4.236, 10.309], [5.776, 7.064, 3.433], [4.998, 3.257, 4.247], [1.156, 0.124, 4.431], [9.642, 3.088, 10.158], [3.553, 7.649, 3.781], [0.906, 5.534, 6.896], [1.122, 6.081, 3.365], [8.299, 6.741, 2.979], [9.824, 0.174, 1.962], [9.515, 9.595, 5.797], [3.869, 4.733, 2.525], [5.355, 7.964, 0.786], [9.059, 1.959, 3.263], [6.231, 5.22, 0.724], [3.592, 2.315, 1.748], [6.424, 1.019, 8.129], [4.813, 7.92, 6.502], [1.534, 4.317, 1.078], [9.143, 4.495, 3.123], [1.739, 2.267, 3.16], [7.916, 1.27, 1.247], [3.162, 6.612, 1.139]], "Si": [[2.108, 1.541, 4.561], [2.946, 5.017, 1.161], [6.586, 2.666, 8.059], [8.543, 8.465, 6.433], [7.275, 7.62, 3.825], [6.225, 6.647, 10.289], [9.0, 3.241, 4.224], [4.65, 3.328, 2.667], [9.447, 2.32, 8.741], [5.415, 9.461, 10.152], [9.505, 6.971, 10.319], [6.066, 3.823, 5.363], [7.617, 0.008, 8.611], [2.5, 5.64, 7.021], [4.413, 7.558, 8.092], [9.799, 5.98, 7.535], [6.34, 1.319, 1.525], [0.788, 9.572, 5.82], [1.605, 0.985, 8.367]]}}, "structure_relaxed_by_dft": {"cubic_cell_side_angstrom": 10.349, "positions_angstrom": {"Al": [[0.082, 4.553, 0.218], [4.577, 4.7, 8.856], [3.513, 2.408, 7.087], [4.77, 6.79, 5.051], [2.073, 7.001, 4.453], [5.406, 9.701, 6.931], [0.911, 9.872, 2.539], [4.347, 7.282, 2.241], [4.116, 2.082, 10.192]], "B": [[6.075, 3.871, 0.452], [9.089, 5.704, 2.57], [10.04, 9.998, 9.603], [7.406, 5.986, 5.968], [8.943, 1.153, 2.144], [0.667, 2.724, 6.451], [6.389, 10.119, 3.876], [2.464, 1.609, 2.186], [8.552, 3.683, 6.4], [8.081, 8.552, 10.201], [0.651, 6.837, 2.372], [4.508, 0.523, 5.183]], "N": [[7.788, 7.163, 0.043], [5.954, 3.031, 1.611], [8.49, 5.254, 6.626], [5.683, 10.086, 5.093], [3.089, 1.714, 8.75], [7.622, 7.397, 5.469], [7.603, 3.286, 5.199], [8.187, 2.964, 7.744], [9.107, 0.609, 8.968], [5.351, 6.357, 8.848], [10.011, 6.146, 1.436], [5.164, 0.64, 0.462], [9.897, 3.23, 5.7], [10.04, 5.783, 9.22], [4.683, 9.107, 8.652], [2.031, 2.464, 5.917], [6.061, 5.489, 5.614], [5.795, 3.323, 9.429], [0.531, 2.295, 7.846], [9.524, 8.706, 10.059], [7.085, 9.492, 9.934]], "O": [[6.077, 0.792, 3.022], [2.256, 0.36, 1.797], [5.483, 3.058, 6.822], [0.903, 8.17, 2.377], [2.916, 6.851, 8.003], [1.492, 10.244, 7.08], [1.001, 0.055, 9.587], [4.209, 0.763, 6.521], [3.379, 4.337, 7.558], [7.332, 9.183, 3.436], [3.601, 0.926, 4.247], [1.308, 8.099, 5.51], [7.396, 9.298, 7.312], [9.486, 7.58, 7.391], [3.114, 5.954, 5.519], [3.707, 4.226, 10.293], [5.775, 7.055, 3.416], [4.972, 3.257, 4.246], [1.147, 0.121, 4.42], [9.617, 3.08, 10.162], [3.551, 7.636, 3.77], [0.906, 5.509, 6.887], [1.114, 6.059, 3.376], [8.295, 6.716, 2.977], [9.836, 0.193, 1.926], [9.496, 9.586, 5.794], [3.876, 4.753, 2.513], [5.344, 7.954, 0.784], [9.029, 1.934, 3.266], [6.198, 5.222, 0.727], [3.585, 2.331, 1.748], [6.415, 1.006, 8.104], [4.811, 7.916, 6.487], [1.533, 4.292, 1.082], [9.132, 4.469, 3.105], [1.731, 2.27, 3.157], [7.9, 1.273, 1.236], [3.138, 6.614, 1.123]], "Si": [[2.106, 1.538, 4.554], [2.936, 5.015, 1.152], [6.577, 2.655, 8.054], [8.528, 8.449, 6.429], [7.275, 7.606, 3.814], [6.215, 6.645, 10.27], [8.988, 3.224, 4.219], [4.645, 3.34, 2.664], [9.437, 2.319, 8.737], [5.395, 9.462, 10.139], [9.495, 6.965, 10.3], [6.048, 3.819, 5.359], [7.61, 0.002, 8.605], [2.497, 5.631, 7.007], [4.402, 7.557, 8.075], [9.788, 5.966, 7.527], [6.324, 1.317, 1.524], [0.785, 9.56, 5.813], [1.609, 0.991, 8.364]]}}, "run_times": ["melt and quench on the learned potential PET-MAD-S 1.6 (with VASP's single points, to correct its pressure), 6 runs (97 to 102 atoms): 5,406 to 6,277 s each on 4 vCPUs (AMD EPYC).", "r²SCAN+rVV10 relaxation in VASP, 6 runs (97 to 102 atoms): 229 to 572 s each on 16 vCPUs (AMD EPYC).", "r²SCAN response to a field in VASP, 4 runs (97 to 102 atoms): 723 to 1,354 s each on 16 vCPUs (AMD EPYC, Intel Xeon).", "r²SCAN+rVV10 force constants in VASP, 4 runs (97 to 102 atoms): 238 to 685 s each on 16 vCPUs (AMD EPYC, Intel Xeon).", "r²SCAN+rVV10 elastic constants in VASP, 6 runs (97 to 102 atoms): 499 to 1,124 s each on 16 vCPUs (AMD EPYC, Intel Xeon).", "HSE06 levels in VASP, 4 runs (97 to 102 atoms): 102 to 168 s each on 16 vCPUs (AMD EPYC, Intel Xeon).", "r²SCAN optical spectrum in VASP, 4 runs (97 to 102 atoms): 252 to 519 s each on 16 vCPUs (AMD EPYC, Intel Xeon).", "r²SCAN response to a field in VASP (again, by damped steps, as the Born charges had missed their sum rule) (102 atoms): 1,699 s on 16 vCPUs (Intel Xeon)."]}